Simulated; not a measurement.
{"formula": "Sc2MnGa3", "space_group": "Fmmm", "property": "magnetic ground state among collinear orders", "method": {"name": "r²SCAN", "program": "dft", "known_error": "On metals of V to Ni other than oxides and halides in our tests, it told rightly whether a magnet has a net moment or is an antiferromagnet in 82 of 96, made strong magnets' net moments 14% too large on average, and gave moments to 13 of 22 that have no magnetic order. Its competing phases and elements may have used any of our builds. Put on one zero, their energies agreed within 0.13 meV per atom in nine of ten, but about one magnetic run in fifty ended in another state."}, "notes": ["The moments are spins alone, and a site's is that within a sphere whose radius is about 0.4 of its atom's shortest bond.", "A label such as Ga1 counts that element's sites, in the structure's order.", "Plain r²SCAN's moments in the antiferromagnetic metals that we tested were about right where the measured ones are large, but 1 to 2 μB too high where those are about 2 μB or less. Plain r²SCAN also gives moments, small or large, to many metals that have no magnetic order."], "caution": "Some of these results are doubtful; see the notes after them.", "values": {"magnetic_order": "antiferromagnetic", "kind_of_order_is_decided_in_this_method": true, "net_moment_μB_per_formula_unit": 0.0, "site_moments_μB": {"Mn": [3.59, -3.59], "Ga1": [0.04, -0.04], "Ga2": [0.05, -0.05]}, "list_of_orders": [{"order": "the ground state's order (spins opposed in none of the Mn–Mn pairs at 4.00 Å, all at 5.02 Å and all at 5.12 Å)", "energy_meV_per_magnetic_atom": -70}, {"order": "spins opposed in none of the Mn–Mn pairs at 4.00 Å, none at 5.02 Å and all at 5.12 Å", "energy_meV_per_magnetic_atom": -67}, {"order": "spins opposed in none of the Mn–Mn pairs at 4.00 Å, all at 5.02 Å and none at 5.12 Å", "energy_meV_per_magnetic_atom": -50}, {"order": "spins opposed in all of the Mn–Mn pairs at 4.00 Å, all at 5.02 Å and none at 5.12 Å", "energy_meV_per_magnetic_atom": -25}, {"order": "parallel spins", "energy_meV_per_magnetic_atom": 0}]}, "structure": {"cell": {"a": 6.345, "b": 8.772, "c": 15.125}, "sites": [["Sc", "8f", 0.25, 0.25, 0.25], ["Sc", "8g", 0.2494, 0, 0], ["Mn", "8i", 0, 0, 0.1674], ["Ga", "8i", 0, 0, 0.3333], ["Ga", "16m", 0, 0.2474, 0.0838]], "relaxed_in": "r²SCAN", "starting_structure": "a calculated one from the Alexandria database"}, "ground_state": {"method": "r²SCAN", "program": "dft", "energy_above_hull_meV_per_atom": 6}, "notes_on_the_results": {"notes": ["By their coarse meshes of k-points, the list's energies can be several meV off.", "Spins are parallel out to 4.04 Å, and opposed in all of the Mn–Mn pairs at 5.05 Å and in all at 5.41 Å. The spins form (011) layers 1.2 to 2.5 Å apart, two up and two down.", "This is the lowest state found from ten collinear starts. The list's distances and energies, per Mn, are from rougher runs with fewer k-points, on the structure relaxed from parallel spins. With the two compared states relaxed and with the full k-points, this state lies 70 meV per Mn below parallel spins. The list leaves out further states, from −3.5 up."]}}